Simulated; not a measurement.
{"formula": "Tl2SrSnO6", "space_group": "R3", "property": "band gap", "method": {"name": "HSE06, without phonons or spin–orbit coupling, but for the values that name the coupling", "program": "dft", "known_error": "In our tests on 31 oxides and halides of Zn, Cd, Ga, In, Ge, Sn or Sb, HSE06's gap was nearly always narrower than the measured one, by 0.55 eV on average."}, "notes": ["HSE06's band edges were sought on its k-mesh, at points where the ground state's bands lie at or near their edges, and where its own levels pointed to a narrower gap. So a place that symmetry doesn't fix is usually taken from those bands, and is only rough.", "The change that spin–orbit coupling makes to the gap is from HSE06 made self-consistent with it.", "Coordinates of k are in the reciprocal axes of the conventional cell."], "values": {"band_gap_eV": 1.49, "gap_type": "indirect, but nearly direct", "valence_top_at": "near k = (0, 0, 0.33)", "conduction_bottom_at": "Γ", "least_direct_gap_eV": 1.52, "least_direct_gap_at": "Γ", "band_gap_with_spin_orbit_eV": 1.47, "least_direct_gap_with_spin_orbit_eV": 1.49}, "structure": {"cell": {"a": 5.762, "c": 15.208}, "sites": [["Tl", "3a", 0, 0, 0], ["Tl", "3a", 0, 0, 0.4925], ["Sr", "3a", 0, 0, 0.2206], ["Sn", "3a", 0, 0, 0.7049], ["O", "9b", 0.004, 0.3604, 0.4365], ["O", "9b", 0.0265, 0.7422, 0.6136]], "relaxed_in": "r²SCAN", "starting_structure": "a calculated one from the Alexandria database"}, "ground_state": {"method": "r²SCAN", "program": "dft", "energy_above_hull_meV_per_atom": 64, "band_gap_eV": 0.78, "band_gap_with_spin_orbit_eV": 0.76, "magnetic_order": "none"}, "notes_on_the_results": {"notes": ["At their nearest, the two edges' k-points lie 0.14 Å⁻¹ apart."]}, "run_times": {"this_property": ["HSE06 single point with band energies, 2 runs (10 atoms): 10 s (3×3×3 k-mesh, bands at 2 k-points) and 57 s (100 k-points, bands at 4 k-points) on 16 vCPUs (Intel Xeon).", "HSE06+SOC single point with band energies (10 atoms, 3×3×3 k-mesh, bands at 2 k-points): 2.8 min on 16 vCPUs (Intel Xeon).", "Together these used 63 vCPU-minutes."]}}